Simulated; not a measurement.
{"formula": "Pb3Cr2(PO4)4", "space_group": "P2_1/c", "property": "magnetic ground state among collinear orders", "method": {"name": "r²SCAN+U (U = 1 eV on Cr)", "program": "dft", "known_error": "On oxides and halides with a U in our tests, it told rightly whether a magnet has a net moment or is an antiferromagnet in 158 of 184, missed measured ordered moments by 0.3 μB on average, and gave an order to 10 of 11 that really have none. Its competing phases and elements may have used any of our builds. Put on one zero, their energies agreed within 0.13 meV per atom in nine of ten, but about one magnetic run in fifty ended in another state."}, "notes": ["The moments are spins alone, and a site's is that within a sphere whose radius is about 0.4 of its atom's shortest bond.", "The values with spin–orbit coupling rest on a further run, with no atom moved and the spins started along c. All the others leave it out.", "In our tests on oxides, the gap in r²SCAN with a U missed measured ones by 0.5 eV on average, and was about as often too wide as too narrow."], "caution": "Some of these results are doubtful; see the notes after them.", "values": {"magnetic_order": "antiferromagnetic", "kind_of_order_is_decided_in_this_method": true, "net_moment_μB_per_formula_unit": 0.0, "site_moments_μB": {"Cr": [2.43, -2.43]}, "with_spin_orbit": {"sizes_of_spin_moments_μB": {"Cr": 2.43}}, "without_it_on_the_same_k_points": {"sizes_of_spin_moments_μB": {"Cr": 2.43}}, "list_of_orders": [{"order": "spins opposed in all of the Cr–Cr pairs at 5.12 Å, none at 5.28 Å and all at 5.41 Å", "energy_meV_per_magnetic_atom": -2.1}, {"order": "the ground state's order (spins opposed in all of the Cr–Cr pairs at 5.12 Å, none at 5.28 Å and none at 5.41 Å)", "energy_meV_per_magnetic_atom": -2.1}, {"order": "spins opposed in half of the Cr–Cr pairs at 5.12 Å, all at 5.28 Å and all at 5.41 Å", "energy_meV_per_magnetic_atom": -1.9}, {"order": "spins opposed in all of the Cr–Cr pairs at 5.12 Å, all at 5.28 Å and none at 5.41 Å", "energy_meV_per_magnetic_atom": -1.9}, {"order": "parallel spins", "energy_meV_per_magnetic_atom": 0}]}, "structure": {"cell": {"a": 8.97, "b": 9.004, "c": 9.311, "beta": 116.79}, "sites": [["Pb", "2a", 0, 0, 0], ["Pb", "4e", 0.2996, 0.2069, 0.5289], ["Cr", "4e", 0.248, 0.631, 0.2447], ["P", "4e", 0.0193, 0.6381, 0.8441], ["P", "4e", 0.4251, 0.5894, 0.6403], ["O", "4e", 0.0803, 0.0033, 0.7574], ["O", "4e", 0.0939, 0.7053, 0.7371], ["O", "4e", 0.1001, 0.2478, 0.6343], ["O", "4e", 0.1563, 0.5894, 0.0086], ["O", "4e", 0.3133, 0.0428, 0.1281], ["O", "4e", 0.3881, 0.0461, 0.7592], ["O", "4e", 0.3914, 0.6507, 0.4764], ["O", "4e", 0.4096, 0.7171, 0.7439]], "relaxed_in": "r²SCAN+U (U = 1 eV on Cr)", "starting_structure": "a measured one from the Crystallography Open Database"}, "ground_state": {"method": "r²SCAN+U", "program": "dft", "energy_above_hull_meV_per_atom": 0}, "notes_on_the_results": {"notes": ["By their coarse meshes of k-points, the list's energies can be several meV off.", "Spins are opposed in all of the Cr–Cr pairs at 5.12 Å and in none at 5.28 Å. The spins form alternating (1 0 −1) layers, 3.9 Å apart.", "This is the lowest state found from 14 collinear starts. The list's distances and energies, per Cr, are from rougher runs with fewer k-points, on the structure relaxed from parallel spins. With the full k-points, and relaxed only where that promised a gain, this state lies 2.1 meV per Cr below parallel spins. Relaxing this order promised next to no gain, so its structure is the one to which the parallel start relaxed. The list leaves out further states, from −1.8 up."]}}